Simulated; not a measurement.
{"formula": "K2LiSrCl5", "space_group": "Cmc2_1", "property": "refractive index and optical absorption", "method": {"name": "r²SCAN+rVV10 by independent particles, moved to HSE06's gap, without excitons, local fields, phonons or spin–orbit coupling", "program": "dft", "known_error": "In our tests on 54 crystals with direct gaps over 1.2 eV, it missed the refractive index measured below the gap by 3% on average, while Abbe numbers were about a quarter too high, and absorption near the edge was often only half the measured."}, "notes": ["The onsets rest on HSE06's gap, which is too narrow in such halides, and leave out excitons, which lower a real edge and so take back part of that error. In our tests on five, that gap lay from 1.5 eV under the measured edge of absorption to 0.3 above it.", "Coordinates of k are in the reciprocal axes of the conventional cell.", "The remaining notes are on the crystal's structure and ground state.", "The gap of a halide in r²SCAN+rVV10 is typically 25 to 35% too narrow, by our tests."], "caution": "The crystal's structure or ground state is in some doubt; see the notes after the results.", "values": {"refractive_index_at_long_wavelengths": 1.62, "electronic_permittivity": 2.62, "refractive_index_at_589_nm": 1.64, "refractive_index_at_589_nm_by_polarisation": {"along a": 1.64, "along b": 1.64, "along c": 1.63}, "birefringence_at_long_wavelengths": 0.011, "birefringence_at_589_nm": 0.011, "abbe_number": 51, "onset_of_direct_absorption_at_1_per_μm_eV": 6.77, "onset_above_band_gap_eV": 0.23, "onset_of_direct_absorption_at_10_per_μm_eV": 7.53, "direct_absorption_at_589_nm_per_μm": 0, "efficiency_of_an_ideal_solar_cell_0.5_μm_thick_by_direct_absorption_percent": 0.0}, "structure": {"cell": {"a": 4.251, "b": 17.743, "c": 12.717}, "sites": [["K", "4a", 0, 0.1078, 0], ["K", "4a", 0, 0.1225, 0.3863], ["Li", "4a", 0, 0.4983, 0.2252], ["Sr", "4a", 0, 0.2039, 0.6863], ["Cl", "4a", 0, 0.0428, 0.6596], ["Cl", "4a", 0, 0.2909, 1.0341], ["Cl", "4a", 0, 0.3009, 0.337], ["Cl", "4a", 0, 0.3662, 0.6882], ["Cl", "4a", 0, 0.5003, 0.9072]], "relaxed_in": "r²SCAN+rVV10", "starting_structure": "a calculated one from the Alexandria database"}, "ground_state": {"method": "r²SCAN+rVV10", "program": "dft", "energy_above_hull_meV_per_atom": 24, "magnetic_order": "none"}, "notes_on_the_results": {"notes": ["Every transition is moved up by 0.82 eV, which makes the least direct gap 6.54 eV, as in HSE06. That is also its band gap.", "The transition across r²SCAN+rVV10's least direct gap, at the zone-boundary point k = (0, 1, 0), is weak: its Kane energy 2|p|²/m is 0.01 eV, as a mean over polarisations (0.00 along a, 0.00 along b and 0.04 along c). The first transition at that point whose mean Kane energy is 1 eV or more lies 1.09 eV higher.", "Some polarisation reaches 1 per μm at 6.69 eV, and at 6.82 eV all of them do, a spread of 0.13 eV. By axis, it is first reached at 6.82 eV along a, 6.77 eV along b and 6.69 eV along c.", "Up to 14 eV, the mean ε₂, smoothed by 0.1 eV, has a peak of 3.8 at 10.9 eV.", "The remaining notes are on the crystal's structure and ground state.", "The crystal's relaxation moved far from the starting structure."]}, "run_times": {"this_property": ["HSE06 single point with band energies (18 atoms, 12 k-points, bands at 3 k-points): 25 s on 16 vCPUs (Intel Xeon).", "r²SCAN+rVV10 single point with independent-particle optics (18 atoms, 40 k-points, 20-point k-mesh for the optics, 169 bands, k·p interpolation between the k-points): 2.7 min on 4 vCPUs (Intel Xeon).", "r²SCAN+rVV10 single point with independent-particle optics (18 atoms, 40 k-points, 1 k-point for the optics, 64 empty bands): 79 s on 4 vCPUs (Intel Xeon).", "Together these used 23 vCPU-minutes."]}}